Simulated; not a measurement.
{"fragment": "CH3CNHCH2", "formula": "C3H6N", "face": "Ru(0001)", "about": "Part of a network of reactions for the thermal atomic layer deposition of Ru on itself. The slab was cut from the crystal at rev-vdW-DF2's lattice (a = 2.711, c = 4.276 Å), and is 6.4 Å thick, with its lowest 50% of atoms held. In rev-vdW-DF2's tests of this slab with Cl, CO and an adatom, a finer k-mesh than the energies' moved an energy of adsorption by up to 0.01 eV (0.5%), a wider cell (where the site was the same) by 0.01 eV (0.6%), and more held layers by 0.07 eV (3.3%), where the percentages are of those energies' mean size.", "method": "Plane-wave PAW DFT. rev-vdW-DF2 made the structures and vibrations, from starts that learned potentials proposed, and r²SCAN+rVV10, optB88-vdW and RPBE are single points on those structures. optB88-vdW is close kin to rev-vdW-DF2, so their agreement shows little, and RPBE has no dispersion, so it binds large fragments too weakly. A star marks what is adsorbed. Each fragment is alone in its cell on a clean face, where a film that grows is crowded and rough. Energies are electronic, with no zero-point energy unless they say so. The slab is Ru64, with its lowest 32 atoms held, in a cell of 1.02 nm² by 22.5 Å, with a dipole correction. Its k-mesh is 2×2 shifted for structures and 3×3 shifted for energies, which are extrapolated from a Gaussian smearing of 0.2 eV. Each energy had a search for lower electronic states. rev-vdW-DF2's also tested for a magnet, and the other methods have spin only where it found one. Free molecules and solids were relaxed in rev-vdW-DF2 too, in cells and meshes of their own, and each method has one cutoff for them and the slab. Atoms count as bonded within 1.22 times the sum of their covalent radii plus 0.1 Å, and hollows of different stacking aren't told apart. Wavenumbers are with the slab held still, so by the reduced mass the stretch of a bond to one of its atoms is too low, by up to about half where that atom is much the lighter.", "search": "The learned potential PET-MAD relaxed 56 starts, which were made by docking it at random sites. It then tried 32 changes to the lowest. Another learned potential relaxed 96 more starts. DFT relaxed 5 of the proposed structures.", "known_errors": ["Against 9 binding energies of H, O and small molecules on Ru, Rh and Ir, derived from measurements, the mean absolute error was 0.33 eV (29% of the mean size) in rev-vdW-DF2, 0.49 (43%) in r²SCAN+rVV10, 0.33 (29%) in optB88-vdW and 0.29 (25%) in RPBE. In rev-vdW-DF2, all of them were too strong. RPBE's error is mostly that of NH₃ and two alkanes, which it binds too weakly or not at all. In rev-vdW-DF2, 7 differences between them of over 0.2 eV (0.61 on average) were 25% off, and 100% had the right sign. So rev-vdW-DF2 missed our pass mark (0.2 eV and 25%, with differences under 50% off and 85% right in sign). Trends between faces are barely tested. No measured case had a halogen, a precursor or a large ligand, or was on Mo or a compound.", "A random 75 early fragments were searched again, about three times as hard and from another seed. In rev-vdW-DF2 that found a state over 0.1 eV lower (3% of a mean formation energy) in 6 of them, by at most 0.8 eV. The larger ones among them had had about 50 to 65 starts on PET-MAD, where later ones have 112."], "formation_energy_eV": {"reaction": "3 CH4(g) + NH3(g) → CH3CNHCH2* + 4.5 H2(g)", "rev-vdW-DF2": 2.12, "r²SCAN+rVV10": 2.32, "optB88-vdW": 2.23, "RPBE": 3.91, "range": "1.79 eV, 68% of their mean size (0.20 eV without RPBE)", "signs": "agree"}, "in_rev-vdW-DF2": {"bonded": "C to 1 Ru; N to 1 Ru; C to 3 Ru", "bonds_to_the_slab_Å": {"C1–Ru(s)": [2.12], "N4–Ru(s)": [2.19], "C6–Ru(s)": [2.06, 2.21, 2.52]}, "own_bonds_Å": {"C1–N4": 1.47, "N4–C6": 1.41, "C6–C7": 1.51}, "bader_charge_e": -0.39, "bader_charges_e": {"C1": 0.12, "N4": -1.04, "C6": 0.06, "C7": -0.03}, "work_function_eV": {"clean": 5.3, "with_it": 4.22}, "d_band_centre_of_the_bonded_atoms_when_clean_eV": -1.46, "largest_move_of_a_slab_atom_Å": 0.1, "wavenumbers_cm-1": "132 142 154 242 259 283 392 441 490 531 626 754 882 950 986 1046 1074 1144 1172 1308 1356 1380 1410 1477 2541 2912 2924 2969 2993 3295", "poses_and_their_eV_above_it_on_the_structures_mesh": [["C to 1 Ru; N to 1 Ru; C to 3 Ru", 0.0], ["C to 1 Ru; N to 1 Ru; C to 2 Ru", 0.09], ["C to 1 Ru (×2)", 0.18], ["C to 2 Ru (×2); N to 1 Ru", 0.24]], "structure_Å": "C1 0.00 0.00 2.08; H2 0.60 -0.74 2.64; H3 0.11 1.00 2.53; N4 -1.42 -0.36 2.12; H5 -1.98 0.05 2.88; C6 -1.86 -1.61 1.63; C7 -2.91 -2.24 2.52; H8 -2.42 -2.96 3.20; H9 -3.68 -2.90 2.00; H10 -3.48 -1.50 3.09; Ru(s) 0.51 -0.08 0.02; Ru(s) -2.20 -0.06 0.09; Ru(s) -0.83 -2.47 0.07; Ru(s) -3.60 -2.47 0.03"}, "run_times": ["a search for a fragment's poses with the learned potential PET-MAD (74 atoms): 207 s on 16 vCPUs (AMD EPYC).", "relaxations with a learned potential, and not DFT (74 atoms): 19 s on one shared H100.", "rev-vdW-DF2 relaxation of a slab, 6 runs (64 to 74 atoms): 29 to 98 s each on 16 vCPUs (AMD EPYC).", "rev-vdW-DF2 single point on a slab, with a search for lower electronic states, 4 runs (64 to 74 atoms): 16 to 310 s each on 16 vCPUs (AMD EPYC).", "r²SCAN+rVV10 single point on a slab, with a search for lower electronic states, 2 runs (64 to 74 atoms): 130 to 134 s each on 16 vCPUs (AMD EPYC).", "optB88-vdW single point on a slab, with a search for lower electronic states, 2 runs (64 to 74 atoms): 32 to 45 s each on 16 vCPUs (AMD EPYC).", "RPBE single point on a slab, with a search for lower electronic states, 2 runs (64 to 74 atoms): 24 to 41 s each on 16 vCPUs (AMD EPYC).", "rev-vdW-DF2 force constants of an adsorbate by finite differences in the DFT code, 2 runs (74 atoms): 302 to 347 s each on 16 vCPUs (AMD EPYC)."]}